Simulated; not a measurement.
{"formula": "K2AgNpCl8", "space_group": "P2/m", "property": "magnetic ground state among collinear orders", "method": {"name": "r²SCAN+U (U = 1 eV on Np)", "program": "dft", "known_error": "Our tests don't give its error for the magnetic order of a compound of Np or Pu, and it can choose the wrong order, or give one to a crystal that really has none."}, "notes": ["The moments are spins alone, and a site's is that within a sphere whose radius is about 0.4 of its atom's shortest bond.", "A label such as Cl1 counts that element's sites, in the structure's order.", "The values with spin–orbit coupling rest on a further run, with no atom moved and the spins started along c. All the others leave it out. A small change in an actinide's spin doesn't show that the coupling matters little.", "The moments on neptunium are the spins alone, without the orbital moment, which opposes the spin and is usually as large or larger. The real moments on neptunium, and their order, may be quite different, or they may vanish."], "caution": "Some of these results are doubtful; see the notes after them.", "values": {"magnetic_order": "ferrimagnetic", "kind_of_order_is_decided_in_this_method": false, "net_moment_μB_per_formula_unit": 2.0, "magnetisation_T": 0.062, "site_moments_μB": {"Ag": -0.38, "Np": 2.85, "Cl1": -0.13, "Cl3": -0.07}, "with_spin_orbit": {"sizes_of_spin_moments_μB": {"Ag": 0.38, "Np": 2.7}, "net_spin_moment_μB_per_formula_unit": 1.88}, "without_it_on_the_same_k_points": {"sizes_of_spin_moments_μB": {"Ag": 0.38, "Np": 2.85}, "net_spin_moment_μB_per_formula_unit": 2.0}}, "structure": {"cell": {"a": 6.635, "b": 8.368, "c": 6.769, "beta": 93.82}, "sites": [["K", "2i", 0, 0.2385, 0], ["Ag", "1g", 0.5, 0, 0.5], ["Np", "1h", 0.5, 0.5, 0.5], ["Cl", "2m", 0.302, 0, 0.1952], ["Cl", "2n", 0.2862, 0.5, 0.1649], ["Cl", "4o", 0.2733, 0.2678, 0.6277]], "relaxed_in": "r²SCAN+U (U = 1 eV on Np)", "starting_structure": "a calculated one from the Alexandria database"}, "ground_state": {"method": "r²SCAN+U", "program": "dft", "energy_above_hull_meV_per_atom": 69}, "notes_on_the_results": {"notes": ["The crystal's relaxation moved far from the starting structure.", "The magnetic order is undecided, since the lowest states are too close to rank with confidence. One of them has opposed spins and no net moment, and the values are for another.", "This is the lowest state found from 18 collinear starts. Some spins of a parallel start turned over by themselves, so there is no relaxed parallel state to compare with. The gap depends on the order: in r²SCAN+U and on the same k-points, another state, with opposed spins and no net moment, has a gap that is 0.22 eV wider.", "The electrons with a U may settle in several states, and this is the lowest that a search found in this cell.", "The crystal has moments on Ag, which has no U, and in our tests on such compounds the gap in r²SCAN+U was typically a third of HSE06's."]}}